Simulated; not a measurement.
{"material": "amorphous Hf₇₃Si₂₇ oxide", "nominal_atomic_percent": {"Hf": 24.33, "O": 66.67, "Si": 9.0}, "how_its_cells_were_made": "The learned potential PET-MAD-S 1.6 cooled 6 melts of about 100 atoms (starting temperature 4200 to 4500 K) at 93 to 98 K/ps, with its pressure corrected to DFT's, to 45% of their starting temperature, and then to 300 K in a few ps. VASP, in r²SCAN+rVV10 without spin, then relaxed each glass's atoms and volume at 0 K. Springs kept the hot anions from pairing. So fast a quench leaves more disorder than a real glass has, and the composition may really crystallise or unmix.", "cell": "Number 5 of 6. One cell's values scatter about the glass's.", "atoms_in_the_cell": {"Hf": 24, "O": 66, "Si": 9}, "structure": {"method": "A learned potential's quench, last relaxed in r²SCAN+rVV10 by our DFT code.", "cubic_cell_side_angstrom": 11.002, "positions_angstrom": {"Hf": [[0.91, 5.05, 5.44], [5.04, 10.83, 5.79], [2.32, 8.05, 4.55], [8.27, 10.01, 5.62], [2.43, 7.05, 10.0], [1.47, 5.27, 2.17], [6.21, 7.43, 4.96], [7.09, 1.16, 3.38], [8.13, 3.8, 5.25], [8.26, 8.97, 2.13], [8.68, 5.86, 1.06], [9.45, 6.85, 4.68], [1.51, 10.2, 1.71], [10.8, 8.15, 7.56], [3.78, 3.53, 0.02], [6.31, 8.06, 10.71], [7.43, 1.85, 7.4], [3.73, 1.24, 8.53], [1.14, 11.0, 6.64], [2.22, 2.19, 3.32], [4.43, 9.73, 2.71], [9.7, 2.96, 1.85], [6.74, 2.55, 11.0], [10.45, 0.7, 3.98]], "O": [[6.28, 9.24, 1.67], [10.92, 6.57, 6.22], [9.38, 8.4, 6.04], [7.97, 3.96, 1.12], [10.45, 4.82, 1.78], [8.51, 10.7, 3.6], [0.15, 10.08, 3.1], [3.43, 10.49, 9.25], [3.77, 5.52, 10.21], [6.76, 3.55, 6.62], [5.16, 3.49, 1.57], [6.99, 0.79, 5.5], [2.36, 3.44, 1.45], [0.98, 6.6, 3.72], [0.3, 1.9, 2.49], [4.03, 2.85, 3.9], [8.16, 7.72, 0.47], [3.88, 9.39, 4.77], [6.31, 9.26, 5.94], [2.96, 7.26, 8.13], [4.24, 8.23, 10.45], [1.52, 4.09, 3.8], [6.13, 6.64, 9.31], [8.95, 2.27, 3.6], [0.7, 9.77, 8.1], [9.92, 4.82, 4.74], [1.91, 8.85, 10.86], [2.74, 0.35, 2.8], [2.7, 6.23, 5.73], [5.33, 0.2, 3.74], [0.32, 3.94, 9.31], [6.65, 3.15, 3.8], [9.18, 8.47, 8.64], [9.07, 2.53, 6.39], [9.27, 7.08, 2.62], [3.21, 0.28, 6.66], [5.25, 5.26, 3.52], [1.34, 1.56, 8.04], [5.42, 1.07, 7.52], [3.74, 10.37, 0.88], [9.47, 10.89, 9.59], [7.82, 8.39, 4.12], [8.04, 10.68, 7.55], [9.51, 1.8, 0.33], [7.04, 9.59, 9.73], [9.31, 10.23, 1.08], [10.16, 10.95, 5.81], [1.19, 5.75, 0.08], [1.21, 9.06, 5.72], [1.18, 1.34, 4.89], [0.6, 0.19, 0.24], [4.97, 7.13, 6.37], [4.98, 7.66, 3.3], [0.56, 6.68, 8.94], [7.66, 5.99, 5.16], [1.47, 3.97, 6.98], [6.93, 1.23, 1.46], [9.55, 5.61, 10.33], [4.69, 1.84, 10.4], [2.58, 8.68, 2.63], [7.55, 2.08, 9.35], [6.03, 6.41, 1.2], [3.34, 6.08, 1.87], [5.72, 4.1, 9.99], [4.42, 5.11, 7.78], [2.82, 3.11, 9.18]], "Si": [[3.37, 9.6, 10.55], [5.22, 3.65, 3.2], [10.01, 0.27, 0.04], [5.15, 5.39, 9.23], [8.42, 9.87, 8.92], [0.06, 5.43, 9.89], [3.73, 6.38, 7.02], [1.39, 3.15, 8.35], [4.88, 6.33, 2.31]]}}, "density": {"method": "The volume that VASP's r²SCAN+rVV10 gave after the learned potential's quench.", "known_error": "It was 4% from the measured density (root mean square) in 45 oxide glasses and dense films.", "g_per_cm3": 6.97}, "thermal_conductivity": {"method": "Calculated by the harmonic theory of Allen and Feldman, in r²SCAN+rVV10 without spin, by our plane-wave PAW DFT code. That relaxed the cell's atoms again at its volume, to 0.003 eV/Å, and found its force constants by perturbation theory, at 500 eV and Γ. They were interpolated to 4×4×4 wavevectors, with the long-ranged forces of the Born charges. A mode's diffusivity sums its couplings to the others by the heat flux, and we gave that sum's delta function a Gaussian's standard deviation of 1.2 meV, which is four spacings of the lower half of the modes. The modes have Bose–Einstein statistics, and the structure is frozen at every temperature. Anharmonicity, the long free paths of sound waves, any electrons' heat and a film's interfaces are left out.", "known_error": "It usually reads low, and it failed its check on films. For about 55 bulk oxide glasses at room temperature, it gave a median 0.8 of the measured value, and 0.65 to 1.1 for eight in ten. About a quarter of those were measured as diffusivities, which we multiplied by our own heat capacities. For 19 oxide and nitride films the median was 0.8 too, but that range was 0.5 to 1.6, and it predicted the changes between one laboratory's films no better than assuming none. In–Zn and In–Ga–Zn oxides read 0.45 to 0.75, and no oxide of Hf or Zr could be checked. Other temperatures are nearly unchecked, and the cold values can be much lower still, as Si₃N₄'s was at 100 K.", "cautions": ["Some of these results are doubtful; see the notes after them."], "at_300_k_w_per_m_k": 0.64, "along_x_y_and_z_at_300_k_w_per_m_k": [0.624, 0.663, 0.634], "by_temperature_w_per_m_k": {"100 K": 0.338, "150 K": 0.45, "200 K": 0.533, "250 K": 0.595, "300 K": 0.64, "400 K": 0.699, "500 K": 0.733, "600 K": 0.755}, "notes_on_the_results": {"cautions": ["In this cell, some interpolated modes away from Γ are imaginary, and are left out."]}}, "dielectric_response": {"method": "Perturbation theory in r²SCAN+rVV10 by our DFT code, on a shifted 2×2×2 mesh, with the ions' part from the harmonic modes at Γ. One soft mode can dominate that part in a cell.", "known_error": "These weren't themselves checked against measurements. In 356 oxide cells both constants were a median 2% above those of a method in VASP, whose static constant erred by about 25% against measured oxides. That one was 1.6 to 1.8 times too high for five of nine films with much La or Zr, and only 0.4 to 0.6 of the four highest measured constants, those of Nb₂O₅, SrTa₂O₆, LaLuO₃ and a bismuth borate.", "electronic_dielectric_constant": 3.52, "static_dielectric_constant": 12.5, "mean_born_charges_e": {"Hf": 4.7, "O": -2.19, "Si": 3.56}}, "run_times": ["r²SCAN+rVV10 relaxation, perturbation theory with a field and Allen–Feldman sums in our DFT code (99 atoms): 750 s on 16 vCPUs (AMD EPYC)."]}